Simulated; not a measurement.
{"formula": "TmWO4Cl", "space_group": "P-1", "property": "phonon spectrum", "method": {"name": "harmonic phonons by finite displacements in r²SCAN", "program": "Our DFT code for the forces and phonopy 4.13 for the interpolation, with our own scripts for the force constants and sums", "known_error": "In our tests of r²SCAN on insulators without moments, the highest optical frequency at Γ, without any longitudinal shift, was typically 1.3% from the measured one (91 crystals) and the entropy at 298 K 1.2% (62), with nine in ten within about 6 and 4%, but one soft polar mode was 30% too low."}, "notes": ["The force constants are from frozen waves at 8 distinct wavevectors, on a superlattice that is at least 11 Å across.", "The LO–TO splitting is from Born charges and ε∞ found by perturbation theory in our DFT code with r²SCAN.", "The optical frequencies at Γ are without the shift of the longitudinal modes.", "The sums over the modes are given whether or not the crystal survives to each temperature, and leave out anharmonicity and thermal expansion.", "The sums also lack the part of the 4f electrons that are held in the core.", "An instability between the calculated wavevectors could be missed, as could a weak one to a uniform strain.", "The Debye temperature is that of a Debye spectrum with the same mean frequency, and can lie far from the usual one, which rests on the sound waves.", "The dispersion's lines are in the reciprocal axes of the conventional cell, and run from Γ up to the wave that doubles the primitive cell. A point with * is interpolated, which is least sure for the lowest branches, and can make a real mode imaginary. At ζ = 0 the longitudinal modes have their shift for that direction.", "Wavevectors q are in the reciprocal axes of the conventional cell.", "Our tests of these vibrations against measurement had no crystal with a partly filled 4f shell in the core.", "The values leave out spin–orbit coupling.", "The remaining notes are on the crystal's structure and ground state.", "Tm is calculated as trivalent, with its 4f electrons held in the core, so their moment and levels are left out. Its PAW file is pslibrary's, regenerated with an added f projector that was set by agreement with VASP.", "Tm's empty 4f level may really lie below the conduction band, and narrow the gap.", "The gap in r²SCAN is usually too narrow, unless a real 4f level lies inside it.", "The ground state's values with spin–orbit coupling are our DFT code's without it, plus the changes that VASP finds in r²SCAN, since our DFT code can't add it with our PAW files that hold 4f electrons in the core."], "values": {"has_imaginary_modes": false, "highest_frequency_cm-1": 1019, "optical_frequencies_at_gamma_cm-1": [59, 78, 85, 87, 93, 101, 115, 121, 128, 148, 154, 167, 170, 184, 201, 202, 217, 226, 227, 231, 232, 270, 298, 299, 325, 330, 343, 359, 373, 414, 423, 751, 804, 840, 844, 869, 911, 996, 1004], "highest_longitudinal_frequency_at_gamma_cm-1": 1011, "frequencies_at_zone_boundary_cm-1": {"q = (0, 0, 1/2)": [38, 47, 56, 71, 81, 84, 87, 87, 105, 116, 141, 145, 152, 154, 164, 166, 168, 192, 192, 214, 222, 223, 231, 247, 304, 309, 310, 324, 325, 340, 364, 365, 416, 438, 760, 807, 841, 843, 863, 972, 1006, 1009], "q = (1/2, 0, 0)": [43, 63, 68, 84, 84, 90, 98, 98, 109, 114, 133, 138, 152, 155, 166, 177, 181, 191, 212, 224, 234, 236, 245, 246, 278, 292, 302, 313, 327, 337, 366, 370, 417, 418, 760, 806, 856, 862, 918, 942, 994, 996], "q = (1/2, 1/2, 0)": [43, 45, 55, 69, 89, 94, 95, 99, 116, 128, 132, 142, 146, 151, 154, 161, 178, 218, 221, 225, 232, 234, 238, 256, 266, 297, 304, 311, 330, 332, 354, 373, 415, 438, 755, 805, 854, 866, 907, 932, 996, 997], "q = (0, 1/2, 0)": [47, 54, 62, 75, 83, 91, 101, 109, 112, 118, 130, 139, 144, 157, 158, 169, 175, 176, 193, 222, 224, 233, 239, 241, 274, 312, 312, 324, 332, 339, 353, 373, 416, 425, 803, 815, 841, 846, 865, 955, 1003, 1005], "q = (0, 1/2, 1/2)": [48, 62, 69, 70, 80, 93, 101, 110, 117, 121, 132, 139, 150, 152, 161, 174, 175, 187, 189, 197, 212, 230, 239, 245, 300, 302, 317, 318, 343, 345, 357, 374, 413, 418, 755, 840, 843, 851, 877, 934, 996, 1019], "q = (1/2, 1/2, 1/2)": [50, 65, 71, 76, 86, 93, 101, 104, 118, 124, 137, 141, 148, 152, 161, 177, 188, 196, 197, 215, 218, 228, 245, 258, 292, 294, 301, 310, 336, 340, 355, 377, 411, 430, 746, 810, 850, 852, 908, 938, 1000, 1001], "q = (1/2, 0, 1/2)": [59, 72, 74, 81, 84, 89, 95, 100, 125, 136, 140, 145, 146, 157, 162, 164, 178, 194, 199, 210, 219, 235, 244, 262, 292, 302, 304, 305, 332, 339, 361, 363, 418, 422, 756, 810, 852, 854, 918, 936, 999, 1003]}, "dispersion_cm-1": {"(ζ, 0, 0)": {"ζ = 0": [0, 0, 0, 59, 78, 87, 87, 93, 101, 115, 122, 141, 148, 157, 170, 171, 187, 201, 217, 222, 227, 229, 231, 238, 271, 299, 301, 325, 330, 343, 364, 373, 414, 426, 760, 804, 840, 869, 910, 933, 998, 1004], "ζ = 1/4*": [18, 41, 58, 70, 82, 88, 92, 100, 106, 113, 123, 139, 154, 159, 164, 175, 183, 198, 213, 223, 228, 233, 239, 242, 274, 290, 307, 319, 328, 341, 364, 372, 415, 423, 760, 805, 847, 866, 913, 937, 996, 1001], "ζ = 1/2": [43, 63, 68, 84, 84, 90, 98, 98, 109, 114, 133, 138, 152, 155, 166, 177, 181, 191, 212, 224, 234, 236, 245, 246, 278, 292, 302, 313, 327, 337, 366, 370, 417, 418, 760, 806, 856, 862, 918, 942, 994, 996]}, "(0, ζ, 0)": {"ζ = 0": [0, 0, 0, 59, 78, 87, 87, 93, 101, 115, 121, 129, 148, 162, 170, 183, 190, 201, 209, 217, 227, 231, 231, 233, 270, 299, 304, 325, 336, 343, 360, 373, 414, 428, 804, 808, 840, 844, 869, 953, 1004, 1005], "ζ = 1/4*": [29, 36, 60, 66, 82, 83, 91, 103, 103, 113, 128, 133, 146, 159, 164, 178, 181, 190, 200, 219, 226, 232, 235, 239, 271, 302, 311, 324, 335, 341, 356, 373, 415, 427, 803, 811, 841, 844, 867, 954, 1003, 1005], "ζ = 1/2": [47, 54, 62, 75, 83, 91, 101, 109, 112, 118, 130, 139, 144, 157, 158, 169, 175, 176, 193, 222, 224, 233, 239, 241, 274, 312, 312, 324, 332, 339, 353, 373, 416, 425, 803, 815, 841, 846, 865, 955, 1003, 1005]}, "(0, 0, ζ)": {"ζ = 0": [0, 0, 0, 59, 78, 85, 87, 93, 101, 115, 124, 129, 148, 155, 167, 170, 201, 201, 208, 217, 227, 230, 231, 241, 281, 299, 303, 325, 334, 343, 359, 373, 414, 439, 760, 804, 840, 844, 869, 979, 1004, 1009], "ζ = 1/4*": [22, 29, 50, 63, 78, 83, 89, 90, 102, 113, 132, 138, 147, 156, 166, 169, 187, 196, 199, 216, 218, 229, 237, 243, 286, 303, 313, 325, 334, 336, 361, 369, 415, 439, 760, 805, 841, 844, 866, 975, 1005, 1010], "ζ = 1/2": [38, 47, 56, 71, 81, 84, 87, 87, 105, 116, 141, 145, 152, 154, 164, 166, 168, 192, 192, 214, 222, 223, 231, 247, 304, 309, 310, 324, 325, 340, 364, 365, 416, 438, 760, 807, 841, 843, 863, 972, 1006, 1009]}}, "density_of_states": {"bin_width_cm-1": 100, "percent_of_modes": [17, 26, 17, 15, 5, 0, 0, 2, 9, 6, 2]}, "mean_frequency_cm-1": 334, "mean_frequency_by_element_cm-1": {"Tm": 129, "W": 207, "O": 459, "Cl": 170}, "debye_temperature_of_the_mean_frequency_K": 642, "widest_gap_cm-1": 301, "branch_groups": [{"branches": 32, "range_cm-1": [0, 377], "kinetic_energy_percent": {"O": 46, "Cl": 19, "Tm": 19, "W": 17}}, {"branches": 2, "range_cm-1": [411, 445], "kinetic_energy_percent": {"O": 95}}, {"branches": 8, "range_cm-1": [746, 1019], "kinetic_energy_percent": {"O": 92}}], "zero_point_energy_meV_per_atom": 62.2, "vibrational_free_energy_meV_per_atom": {"50 K": 62, "100 K": 59, "200 K": 45, "298 K": 23, "600 K": -81, "1000 K": -275}, "vibrational_entropy_J_per_K_mol_atoms": {"50 K": 2.7, "100 K": 8.2, "200 K": 17.9, "298 K": 25.2, "600 K": 40.2, "1000 K": 52.3}, "isochoric_heat_capacity_J_per_K_mol_atoms": {"50 K": 5.1, "100 K": 11.0, "200 K": 16.9, "298 K": 19.6, "600 K": 23.0, "1000 K": 24.2}, "isochoric_specific_heat_at_298_K_J_per_g_K": 0.303, "mean_on_site_force_constant_N_per_m": {"Tm": 203, "W": 1055, "O": 286, "Cl": 71}, "rms_displacement_along_one_axis_at_298_K_Å": {"Tm": 0.082, "W": 0.079, "O": 0.114, "Cl": 0.125}, "rms_displacement_along_one_axis_at_0_K_Å": {"Tm": 0.032, "W": 0.03, "O": 0.063, "Cl": 0.059}, "rms_displacement_by_axis_at_298_K_Å": {"Tm": {"a": 0.079, "b": 0.078, "c": 0.086}, "W": {"a": 0.081, "b": 0.072, "c": 0.082}, "O": {"a": 0.114, "b": 0.109, "c": 0.119}, "Cl": {"a": 0.117, "b": 0.124, "c": 0.105}}}, "structure": {"cell": {"a": 5.904, "b": 6.513, "c": 6.859, "alpha": 73.71, "beta": 76.99, "gamma": 70.55}, "sites": [["Tm", "2i", 0.2419, 0.2024, 0.3687], ["W", "2i", 0.3817, 0.3553, 0.7646], ["O", "2i", 0.092, 0.5194, 0.6991], ["O", "2i", 0.3581, 0.2526, 0.0321], ["O", "2i", 0.4195, 0.4752, 0.3108], ["O", "2i", 0.4759, 0.1288, 0.631], ["Cl", "2i", -0.0005, 0.031, 0.7303]], "relaxed_in": "r²SCAN", "starting_structure": "a calculated one from the Materials Project"}, "ground_state": {"method": "r²SCAN", "program": "our DFT code", "energy_above_hull_meV_per_atom": 0, "magnetic_order_without_4f_moments": "none"}, "notes_on_the_results": {"notes": ["The zone's boundary is listed only where a wave doubles the cell. The softest mode there has 39% of its kinetic energy on Tm, 35% on W, 13% on O and 13% on Cl."]}, "run_times": {"this_property": ["Our DFT code, r²SCAN single point, 43 runs (14 atoms, 4×4×4 k-mesh): 18 to 29 s each on 4 vCPUs (AMD EPYC), summing to 17 min.", "Our DFT code, r²SCAN single point, 147 runs (28 atoms, 32 k-points): 10 to 27 s each on 16 vCPUs, summing to 39 min.", "Our DFT code, r²SCAN DFPT permittivity and Born charges with their ground state (14 atoms, 48 k-points, 4×4×4 k-mesh for the field's response in a reduced basis, 288-point k-mesh for the sum of the electric susceptibility): 2.0 min on 16 vCPUs (AMD EPYC).", "phonopy, phonon spectrum and thermal properties from given force constants (14 atoms): 5 s on 4 vCPUs (AMD EPYC).", "phonopy, phonon density of states from given force constants (14 atoms): 2 s on 4 vCPUs (AMD EPYC).", "phonopy, phonon dispersion from given force constants (14 atoms): 1 s on 4 vCPUs (AMD EPYC).", "Together these used 12 vCPU-hours."]}}